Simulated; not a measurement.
{"material": "amorphous Dy₀.₇Zr₀.₃O₁.₄₁N₀.₁₆ on InSb", "family": "amorphous insulators on silicon, germanium and other cubic channels", "design": {"channel": "InSb", "host": "Dy", "guest": "Zr", "share": 0.3, "nitrogen": 0.1}, "what": "one periodic stack of amorphous Dy₀.₇Zr₀.₃O₁.₄₁N₀.₁₆ and InSb(001), with two interfaces", "formula": "Dy47In48Zr20N11O106Sb40", "method": "A stack is periodic, with two abrupt interfaces on InSb(001), and has no native oxide, interlayer, hydrogen or fixed charge. Both of the channel's faces end in In. The insulator has just enough extra anions to take the electrons of the faces' cut bonds. The insulator was melted and quenched between the faces by the learned potential PET-MAD, with every mass set to 25 u, under restraints that keep the channel whole, its back bonds free of anions, the anions apart and the film unpolarised. Then r²SCAN relaxed it for up to about eight steps at one k-point, with the channel's inner planes held, and lined up the two sides by the potentials at their atoms. The insulator's edges are medians over 6 cells of the glass alone, which PET-MAD quenched and r²SCAN relaxed. They are from PBE0 with 1/ε∞ of exact exchange, in one snapshot of PET-MAD's zero-point and 300 K vibrations. The channel's edges are HSE06's at r²SCAN's lattice, with the valence edge raised as spin–orbit coupling raises r²SCAN's. The code is our DFT code, but for the channel's lattice and spin–orbit shift and the glass's ε∞, which are VASP's.", "check_against_measurements": {"summary": "This method failed its check, against internal photoemission from one group on 12 channels and photoemission from seven groups on silicon. Between channels, a change in the insulator's conduction edge over the channel's valence edge was 0.68 eV off (root mean square), where 0.5 was allowed and predicting no change gives 0.70. A change of insulator was 0.69 eV off for electrons, against 0.64, and 0.87 for holes, against 0.92. Without silica, both were about twice as far off as predicting no change. Against internal photoemission, the conduction edges of insulators other than silica lay 0.5 eV too low on silicon, on average, and 0.5 eV too high on germanium. Barriers for holes were 0.7 eV too high on average, and Al₂O₃'s and HfO₂'s on silicon 0.9 to 2.3 eV too high. Nine of the alloy channels weren't compared, SiGe among them. The channel's gap, which the barrier for electrons subtracts, is unchecked, as are the density, the permittivity and the bonds.", "properties": {}}, "known_limit": "Where our DFT code holds a lanthanide's 4f shell in the core, it uses pslibrary's PAW files with an added f projector. That projector was set by agreement with VASP, so a repeat in VASP isn't wholly independent.", "caveats": ["The potential feels no long-range field, and it sets where the ions near the interface end up, and so the interface's dipole. Melting eight pairs again in r²SCAN moved their mean barriers by up to 0.7 eV, and the standard errors leave that out.", "A stack has a gap if r²SCAN gives it over 0.3 eV at its one k-point. The others are averaged in, and the mean is unsound if they are the majority.", "The learned potential treated Dy as Y. DFT has Dy with its 4f shell in the core, so the edges leave out any 4f levels.", "By our own rule, a cell is partly crystallised if its cations' strongest Bragg peak is over half a perfect crystal's. Glassy ones have 0.15 to 0.4 of it, and some lie between.", "The hybrid's gaps of these glasses can miss those of real films by about 2 eV either way. Silica's is 9.9 eV against a measured 8.9 (Afanas'ev and Stesmans, 2000)."], "caution": "Some of these results are doubtful; see the notes after them.", "this_stack": {"electron_barrier_ev": 2.706, "hole_barrier_ev": 1.9, "r2scan_gap_at_one_k_point_ev": 1.027}, "mean_of_all_stacks": {"electron_barrier_ev": 2.885, "hole_barrier_ev": 1.721, "percent_with_a_gap": 80.0}, "partly_crystallised": false, "strongest_bragg_peak_of_the_cations": 0.196, "mean_atom_of_the_channel_faces": {"bonds_to_insulator_anions": 2.188, "bonds_to_insulator_cations": 0.188, "bonds_along_the_face": 0.125, "share_with_under_four_bonds": 0.062}, "largest_force_left_ev_angstrom": 0.108, "quench_ps": 13.8, "structure_from_learned_potential": {"lattice_angstrom": [[13.113, 0.0, 0.0], [0.0, 13.113, 0.0], [0.0, 0.0, 34.196]], "sites_fractional": [["In", 0.9388, 0.9812, 0.5056], ["In", 0.266, 0.261, 0.4797], ["In", 0.0194, 0.5293, 0.4847], ["In", 0.253, 0.7326, 0.4643], ["In", 0.5093, 0.0288, 0.4797], ["In", 0.7427, 0.2309, 0.4553], ["In", 0.4711, 0.4705, 0.4843], ["In", 0.7533, 0.7501, 0.4784], ["Sb", 0.1187, 0.3755, 0.4373], ["Sb", 0.3712, 0.1274, 0.4298], ["Sb", 0.1125, 0.883, 0.4394], ["Sb", 0.3842, 0.6028, 0.4253], ["Sb", 0.6135, 0.3836, 0.43], ["Sb", 0.8954, 0.0975, 0.432], ["Sb", 0.6139, 0.8731, 0.434], ["Sb", 0.8785, 0.6259, 0.4323], ["In", 0.0017, 0.2478, 0.3852], ["In", 0.2418, 0.9923, 0.3855], ["In", 0.0052, 0.7564, 0.3851], ["In", 0.2397, 0.4901, 0.3826], ["In", 0.4977, 0.2496, 0.3823], ["In", 0.7472, 0.9936, 0.3845], ["In", 0.4987, 0.7493, 0.3823], ["In", 0.7508, 0.5029, 0.3837], ["Sb", 0.125, 0.125, 0.3355], ["Sb", 0.375, 0.375, 0.3355], ["Sb", 0.125, 0.625, 0.3355], ["Sb", 0.375, 0.875, 0.3355], ["Sb", 0.625, 0.125, 0.3355], ["Sb", 0.875, 0.375, 0.3355], ["Sb", 0.625, 0.625, 0.3355], ["Sb", 0.875, 0.875, 0.3355], ["In", 0.0, 0.0, 0.2876], ["In", 0.25, 0.25, 0.2876], ["In", 0.0, 0.5, 0.2876], ["In", 0.25, 0.75, 0.2876], ["In", 0.5, 0.0, 0.2876], ["In", 0.75, 0.25, 0.2876], ["In", 0.5, 0.5, 0.2876], ["In", 0.75, 0.75, 0.2876], ["Sb", 0.125, 0.375, 0.2397], ["Sb", 0.375, 0.125, 0.2397], ["Sb", 0.125, 0.875, 0.2397], ["Sb", 0.375, 0.625, 0.2397], ["Sb", 0.625, 0.375, 0.2397], ["Sb", 0.875, 0.125, 0.2397], ["Sb", 0.625, 0.875, 0.2397], ["Sb", 0.875, 0.625, 0.2397], ["In", 0.0, 0.25, 0.1917], ["In", 0.25, 0.0, 0.1917], ["In", 0.0, 0.75, 0.1917], ["In", 0.25, 0.5, 0.1917], ["In", 0.5, 0.25, 0.1917], ["In", 0.75, 0.0, 0.1917], ["In", 0.5, 0.75, 0.1917], ["In", 0.75, 0.5, 0.1917], ["Sb", 0.125, 0.125, 0.1438], ["Sb", 0.375, 0.375, 0.1438], ["Sb", 0.125, 0.625, 0.1438], ["Sb", 0.375, 0.875, 0.1438], ["Sb", 0.625, 0.125, 0.1438], ["Sb", 0.875, 0.375, 0.1438], ["Sb", 0.625, 0.625, 0.1438], ["Sb", 0.875, 0.875, 0.1438], ["In", 0.9955, 0.0061, 0.0937], ["In", 0.2465, 0.2523, 0.0944], ["In", 0.999, 0.5016, 0.0969], ["In", 0.2539, 0.7475, 0.0942], ["In", 0.4939, 0.0118, 0.093], ["In", 0.7558, 0.2432, 0.095], ["In", 0.4923, 0.5058, 0.0945], ["In", 0.7468, 0.7609, 0.0952], ["Sb", 0.1424, 0.4053, 0.0481], ["Sb", 0.3608, 0.125, 0.0426], ["Sb", 0.132, 0.8691, 0.0401], ["Sb", 0.3864, 0.6431, 0.043], ["Sb", 0.6133, 0.3622, 0.0517], ["Sb", 0.8773, 0.1249, 0.0408], ["Sb", 0.6371, 0.8935, 0.0421], ["Sb", 0.8864, 0.6424, 0.0499], ["In", 0.0073, 0.2825, 0.0086], ["In", 0.2902, 0.9425, 0.9909], ["In", 0.0606, 0.6963, 0.998], ["In", 0.2522, 0.539, 0.9872], ["In", 0.4441, 0.2976, 0.9979], ["In", 0.7567, 0.9847, 0.9805], ["In", 0.5286, 0.7669, 0.9904], ["In", 0.7187, 0.5303, 0.023], ["Dy", 0.2992, 0.1137, 0.7419], ["Dy", 0.5043, 0.0799, 0.5911], ["O", 0.0626, 0.6383, 0.8499], ["O", 0.228, 0.7994, 0.9179], ["O", 0.7883, 0.2539, 0.8453], ["O", 0.8462, 0.9079, 0.6097], ["O", 0.2622, 0.5388, 0.8572], ["Dy", 0.7363, 0.8838, 0.5595], ["Zr", 0.447, 0.5122, 0.651], ["O", 0.6672, 0.5109, 0.9053], ["Dy", 0.764, 0.1983, 0.7827], ["Zr", 0.3877, 0.4772, 0.8322], ["O", 0.7961, 0.5097, 0.9679], ["O", 0.4318, 0.9248, 0.6153], ["O", 0.6992, 0.4322, 0.5678], ["Zr", 0.5069, 0.728, 0.5159], ["O", 0.7593, 0.8615, 0.7734], ["Dy", 0.7345, 0.6563, 0.9383], ["Dy", 0.8917, 0.9099, 0.9036], ["O", 0.4259, 0.139, 0.8725], ["Zr", 0.0573, 0.5732, 0.7179], ["O", 0.9765, 0.2362, 0.8784], ["O", 0.0681, 0.2972, 0.6842], ["Dy", 0.0169, 0.902, 0.6116], ["O", 0.0227, 0.0115, 0.8993], ["O", 0.5695, 0.1647, 0.6428], ["Dy", 0.1566, 0.5102, 0.8081], ["Dy", 0.1971, 0.6959, 0.6334], ["Zr", 0.6552, 0.3476, 0.7109], ["N", 0.1096, 0.5851, 0.9582], ["O", 0.9024, 0.1827, 0.6579], ["O", 0.65, 0.7, 0.7478], ["O", 0.2511, 0.1926, 0.5331], ["N", 0.8149, 0.0605, 0.9321], ["Dy", 0.5885, 0.8445, 0.7547], ["Dy", 0.2369, 0.1944, 0.9302], ["O", 0.0369, 0.9114, 0.5461], ["Zr", 0.0695, 0.8485, 0.7109], ["Dy", 0.3339, 0.5862, 0.5689], ["Dy", 0.4818, 0.5322, 0.9496], ["Zr", 0.8607, 0.921, 0.809], ["Dy", 0.9704, 0.5607, 0.6007], ["O", 0.895, 0.6502, 0.9188], ["O", 0.2982, 0.3755, 0.8001], ["Dy", 0.3004, 0.961, 0.6562], ["O", 0.2204, 0.1096, 0.6548], ["O", 0.3619, 0.8038, 0.5044], ["O", 0.265, 0.0262, 0.9379], ["Zr", 0.9188, 0.3512, 0.8438], ["Dy", 0.2988, 0.2235, 0.8345], ["Dy", 0.9068, 0.3537, 0.6673], ["O", 0.7943, 0.2773, 0.5121], ["O", 0.088, 0.6262, 0.7713], ["O", 0.7274, 0.0676, 0.7394], ["Zr", 0.0587, 0.0381, 0.7681], ["Dy", 0.0872, 0.7749, 0.8059], ["O", 0.9829, 0.8861, 0.7637], ["N", 0.6493, 0.3213, 0.7771], ["O", 0.8062, 0.5957, 0.6082], ["O", 0.7204, 0.7086, 0.8699], ["Zr", 0.4937, 0.2731, 0.7734], ["O", 0.1363, 0.8562, 0.6563], ["O", 0.8377, 0.8607, 0.5077], ["O", 0.9413, 0.4551, 0.7279], ["N", 0.5524, 0.7296, 0.9257], ["Dy", 0.1836, 0.6477, 0.8959], ["Dy", 0.6602, 0.5967, 0.5746], ["O", 0.3455, 0.796, 0.6773], ["Dy", 0.1954, 0.1309, 0.5901], ["O", 0.934, 0.8176, 0.8422], ["Dy", 0.0441, 0.3134, 0.753], ["O", 0.7607, 0.8442, 0.9389], ["O", 0.4062, 0.0621, 0.6948], ["O", 0.533, 0.3736, 0.6628], ["N", 0.4861, 0.5821, 0.5276], ["O", 0.3404, 0.6313, 0.9379], ["O", 0.6517, 0.82, 0.6133], ["O", 0.6053, 0.8944, 0.6915], ["O", 0.9858, 0.7175, 0.7092], ["Dy", 0.4146, 0.2422, 0.6698], ["O", 0.4629, 0.7637, 0.5702], ["O", 0.956, 0.9757, 0.6862], ["Zr", 0.8182, 0.4684, 0.7674], ["O", 0.6393, 0.2745, 0.8963], ["Dy", 0.8194, 0.7281, 0.7427], ["Dy", 0.4351, 0.0329, 0.9245], ["Dy", 0.3432, 0.3101, 0.568], ["O", 0.1845, 0.7992, 0.7443], ["Zr", 0.3549, 0.8829, 0.5615], ["O", 0.7755, 0.2363, 0.588], ["O", 0.5471, 0.2216, 0.7191], ["O", 0.3188, 0.4065, 0.6735], ["O", 0.4735, 0.4115, 0.7481], ["O", 0.448, 0.9915, 0.5351], ["O", 0.7488, 0.0339, 0.6606], ["Dy", 0.7073, 0.3797, 0.9416], ["O", 0.2494, 0.7563, 0.5715], ["N", 0.6622, 0.7348, 0.5296], ["O", 0.1522, 0.0079, 0.7228], ["O", 0.3001, 0.3071, 0.8885], ["O", 0.634, 0.121, 0.821], ["N", 0.5784, 0.599, 0.6344], ["O", 0.3995, 0.4498, 0.5965], ["Dy", 0.7252, 0.5747, 0.665], ["O", 0.887, 0.3219, 0.7824], ["O", 0.5831, 0.0127, 0.8918], ["Zr", 0.3206, 0.4379, 0.7352], ["O", 0.4319, 0.7063, 0.8611], ["O", 0.408, 0.1955, 0.9495], ["O", 0.1473, 0.1646, 0.7841], ["Dy", 0.3796, 0.8093, 0.8198], ["O", 0.5372, 0.5328, 0.8153], ["O", 0.5735, 0.2212, 0.5619], ["Dy", 0.6342, 0.3136, 0.6131], ["O", 0.8642, 0.6116, 0.783], ["O", 0.7785, 0.7399, 0.6805], ["O", 0.9377, 0.4667, 0.8823], ["O", 0.2027, 0.1226, 0.8718], ["O", 0.1347, 0.6392, 0.4994], ["O", 0.3581, 0.3763, 0.5066], ["O", 0.199, 0.3021, 0.6006], ["O", 0.3786, 0.184, 0.6068], ["O", 0.4343, 0.757, 0.7597], ["Dy", 0.9506, 0.5007, 0.9428], ["O", 0.1568, 0.4462, 0.7398], ["Zr", 0.8448, 0.0959, 0.7032], ["O", 0.8416, 0.0628, 0.5433], ["O", 0.7811, 0.2537, 0.7144], ["O", 0.248, 0.9678, 0.5895], ["O", 0.4778, 0.3286, 0.8329], ["N", 0.4099, 0.5782, 0.7057], ["Zr", 0.7358, 0.8698, 0.6556], ["Zr", 0.8353, 0.3756, 0.5568], ["Dy", 0.5401, 0.5749, 0.7528], ["Dy", 0.5919, 0.0705, 0.6945], ["Dy", 0.6512, 0.3746, 0.8401], ["O", 0.1116, 0.9707, 0.8185], ["Zr", 0.5022, 0.0546, 0.8312], ["O", 0.5494, 0.3742, 0.9576], ["O", 0.919, 0.0651, 0.8048], ["O", 0.0198, 0.5117, 0.6591], ["N", 0.4227, 0.8807, 0.9635], ["Dy", 0.207, 0.9376, 0.8822], ["O", 0.3794, 0.9154, 0.8766], ["N", 0.6993, 0.496, 0.7285], ["Zr", 0.32, 0.7004, 0.7229], ["O", 0.0546, 0.3777, 0.8147], ["O", 0.3655, 0.6405, 0.6257], ["O", 0.4646, 0.4813, 0.8875], ["O", 0.6155, 0.6126, 0.9872], ["O", 0.0394, 0.7254, 0.5967], ["Dy", 0.5762, 0.6187, 0.8678], ["O", 0.9025, 0.3243, 0.9588], ["Dy", 0.0518, 0.1113, 0.8497], ["O", 0.932, 0.4926, 0.5352], ["Dy", 0.4904, 0.7643, 0.6355], ["Dy", 0.0658, 0.1256, 0.6739], ["O", 0.094, 0.2067, 0.9637], ["O", 0.222, 0.7978, 0.839], ["O", 0.0316, 0.0717, 0.6101], ["O", 0.6424, 0.1231, 0.4862], ["O", 0.6597, 0.0293, 0.5707], ["Dy", 0.6482, 0.8558, 0.8907], ["O", 0.1766, 0.5489, 0.6004], ["O", 0.7797, 0.9532, 0.8591], ["O", 0.3374, 0.2673, 0.7295], ["Dy", 0.7125, 0.1233, 0.8805], ["Dy", 0.8545, 0.0908, 0.6081], ["O", 0.3605, 0.4254, 0.9746], ["Dy", 0.1059, 0.7622, 0.5411], ["O", 0.5225, 0.9077, 0.8109], ["O", 0.3255, 0.5603, 0.7784], ["Zr", 0.3904, 0.7724, 0.9174], ["Dy", 0.4637, 0.3027, 0.9021], ["N", 0.4103, 0.131, 0.7909], ["O", 0.9766, 0.1464, 0.7344], ["O", 0.7383, 0.3956, 0.6583], ["Zr", 0.7035, 0.1569, 0.5398], ["O", 0.7958, 0.4638, 0.8282], ["Dy", 0.8892, 0.6233, 0.8544], ["Dy", 0.1666, 0.4108, 0.6443], ["O", 0.1915, 0.6263, 0.6926], ["O", 0.9256, 0.3887, 0.604], ["Dy", 0.9497, 0.171, 0.9353]]}, "structure_after_r2scan": {"lattice_angstrom": [[13.113, 0.0, 0.0], [0.0, 13.113, 0.0], [0.0, 0.0, 34.196]], "sites_fractional": [["In", 0.9388, 0.9722, 0.508], ["In", 0.2639, 0.2554, 0.481], ["In", 0.0191, 0.5255, 0.4867], ["In", 0.2486, 0.7279, 0.4667], ["In", 0.5104, 0.0223, 0.4811], ["In", 0.7413, 0.2273, 0.4574], ["In", 0.4694, 0.4648, 0.4868], ["In", 0.7497, 0.7468, 0.4796], ["Sb", 0.1184, 0.3733, 0.4383], ["Sb", 0.3725, 0.124, 0.4311], ["Sb", 0.1135, 0.8806, 0.4401], ["Sb", 0.3816, 0.6015, 0.4271], ["Sb", 0.6137, 0.3802, 0.4315], ["Sb", 0.8937, 0.0961, 0.4334], ["Sb", 0.6153, 0.872, 0.4336], ["Sb", 0.8784, 0.6235, 0.4339], ["In", 0.9994, 0.2463, 0.3858], ["In", 0.2419, 0.9916, 0.386], ["In", 0.0036, 0.7548, 0.3859], ["In", 0.2388, 0.4887, 0.3832], ["In", 0.4968, 0.2483, 0.3829], ["In", 0.7472, 0.9942, 0.3847], ["In", 0.4967, 0.7472, 0.3831], ["In", 0.7503, 0.5017, 0.3845], ["Sb", 0.125, 0.125, 0.3355], ["Sb", 0.375, 0.375, 0.3355], ["Sb", 0.125, 0.625, 0.3355], ["Sb", 0.375, 0.875, 0.3355], ["Sb", 0.625, 0.125, 0.3355], ["Sb", 0.875, 0.375, 0.3355], ["Sb", 0.625, 0.625, 0.3355], ["Sb", 0.875, 0.875, 0.3355], ["In", 0.0, 0.0, 0.2876], ["In", 0.25, 0.25, 0.2876], ["In", 0.0, 0.5, 0.2876], ["In", 0.25, 0.75, 0.2876], ["In", 0.5, 0.0, 0.2876], ["In", 0.75, 0.25, 0.2876], ["In", 0.5, 0.5, 0.2876], ["In", 0.75, 0.75, 0.2876], ["Sb", 0.125, 0.375, 0.2397], ["Sb", 0.375, 0.125, 0.2397], ["Sb", 0.125, 0.875, 0.2397], ["Sb", 0.375, 0.625, 0.2397], ["Sb", 0.625, 0.375, 0.2397], ["Sb", 0.875, 0.125, 0.2397], ["Sb", 0.625, 0.875, 0.2397], ["Sb", 0.875, 0.625, 0.2397], ["In", 0.0, 0.25, 0.1917], ["In", 0.25, 0.0, 0.1917], ["In", 0.0, 0.75, 0.1917], ["In", 0.25, 0.5, 0.1917], ["In", 0.5, 0.25, 0.1917], ["In", 0.75, 0.0, 0.1917], ["In", 0.5, 0.75, 0.1917], ["In", 0.75, 0.5, 0.1917], ["Sb", 0.125, 0.125, 0.1438], ["Sb", 0.375, 0.375, 0.1438], ["Sb", 0.125, 0.625, 0.1438], ["Sb", 0.375, 0.875, 0.1438], ["Sb", 0.625, 0.125, 0.1438], ["Sb", 0.875, 0.375, 0.1438], ["Sb", 0.625, 0.625, 0.1438], ["Sb", 0.875, 0.875, 0.1438], ["In", 0.9957, 0.0055, 0.0932], ["In", 0.2463, 0.2512, 0.0942], ["In", 0.0011, 0.4996, 0.0967], ["In", 0.2524, 0.7485, 0.0939], ["In", 0.4926, 0.0126, 0.0926], ["In", 0.7555, 0.2432, 0.0954], ["In", 0.4924, 0.5057, 0.0946], ["In", 0.7471, 0.761, 0.0952], ["Sb", 0.1442, 0.404, 0.0473], ["Sb", 0.3572, 0.1225, 0.0424], ["Sb", 0.127, 0.8657, 0.0394], ["Sb", 0.385, 0.6425, 0.0433], ["Sb", 0.6117, 0.3605, 0.0521], ["Sb", 0.8749, 0.1239, 0.0415], ["Sb", 0.6341, 0.8908, 0.0425], ["Sb", 0.8854, 0.6394, 0.0504], ["In", 0.0057, 0.2803, 0.009], ["In", 0.2819, 0.9261, 0.9868], ["In", 0.054, 0.6926, 0.9968], ["In", 0.254, 0.5429, 0.9853], ["In", 0.4416, 0.2977, 0.9985], ["In", 0.752, 0.9819, 0.9808], ["In", 0.5282, 0.7634, 0.9902], ["In", 0.7189, 0.5271, 0.023], ["Dy", 0.2982, 0.1047, 0.7418], ["Dy", 0.5016, 0.0744, 0.5921], ["O", 0.0592, 0.6313, 0.8513], ["O", 0.2295, 0.804, 0.9232], ["O", 0.7807, 0.2478, 0.8452], ["O", 0.8424, 0.8997, 0.6117], ["O", 0.2631, 0.5385, 0.8567], ["Dy", 0.7345, 0.878, 0.5614], ["Zr", 0.445, 0.5044, 0.6519], ["O", 0.6566, 0.5121, 0.909], ["Dy", 0.7588, 0.1904, 0.7831], ["Zr", 0.3856, 0.4702, 0.8318], ["O", 0.7941, 0.5067, 0.9682], ["O", 0.4313, 0.9175, 0.6169], ["O", 0.6979, 0.4255, 0.569], ["Zr", 0.5029, 0.7182, 0.5179], ["O", 0.7573, 0.8546, 0.775], ["Dy", 0.7311, 0.6537, 0.9384], ["Dy", 0.8889, 0.9035, 0.9039], ["O", 0.4216, 0.1363, 0.8738], ["Zr", 0.0535, 0.5649, 0.7197], ["O", 0.9666, 0.231, 0.8797], ["O", 0.0661, 0.289, 0.6861], ["Dy", 0.0119, 0.8945, 0.616], ["O", 0.0158, 0.0115, 0.9013], ["O", 0.5666, 0.1584, 0.6436], ["Dy", 0.1529, 0.503, 0.8091], ["Dy", 0.1988, 0.691, 0.6367], ["Zr", 0.6542, 0.3376, 0.7107], ["N", 0.1093, 0.5835, 0.9577], ["O", 0.9005, 0.1753, 0.6598], ["O", 0.6479, 0.6937, 0.7515], ["O", 0.2427, 0.1888, 0.5345], ["N", 0.8098, 0.0586, 0.9335], ["Dy", 0.5866, 0.8386, 0.7565], ["Dy", 0.2341, 0.1914, 0.931], ["O", 0.0345, 0.9044, 0.5499], ["Zr", 0.0693, 0.8411, 0.7135], ["Dy", 0.3293, 0.5801, 0.571], ["Dy", 0.486, 0.5295, 0.9486], ["Zr", 0.8595, 0.9144, 0.8101], ["Dy", 0.9712, 0.5528, 0.6022], ["O", 0.8932, 0.6469, 0.9198], ["O", 0.287, 0.3735, 0.8023], ["Dy", 0.2988, 0.9523, 0.6569], ["O", 0.2197, 0.1024, 0.6567], ["O", 0.3588, 0.7955, 0.5064], ["O", 0.263, 0.0241, 0.9381], ["Zr", 0.9109, 0.3456, 0.8444], ["Dy", 0.2938, 0.2192, 0.8352], ["Dy", 0.9064, 0.3461, 0.6683], ["O", 0.7941, 0.2696, 0.514], ["O", 0.0808, 0.6192, 0.773], ["O", 0.7247, 0.0585, 0.7403], ["Zr", 0.0584, 0.032, 0.7709], ["Dy", 0.0845, 0.7671, 0.8078], ["O", 0.982, 0.8802, 0.766], ["N", 0.6446, 0.314, 0.7769], ["O", 0.806, 0.5873, 0.6088], ["O", 0.7189, 0.7021, 0.8705], ["Zr", 0.4879, 0.2638, 0.7733], ["O", 0.1363, 0.85, 0.659], ["O", 0.8379, 0.8512, 0.5103], ["O", 0.9368, 0.447, 0.7292], ["N", 0.551, 0.7254, 0.9265], ["Dy", 0.1852, 0.6509, 0.8938], ["Dy", 0.6585, 0.5897, 0.5757], ["O", 0.3401, 0.7854, 0.6785], ["Dy", 0.1899, 0.1236, 0.592], ["O", 0.9318, 0.8117, 0.8441], ["Dy", 0.0385, 0.3053, 0.7549], ["O", 0.7569, 0.8407, 0.939], ["O", 0.4058, 0.0551, 0.6955], ["O", 0.5299, 0.3653, 0.664], ["N", 0.4845, 0.5729, 0.5312], ["O", 0.3422, 0.6294, 0.9376], ["O", 0.6489, 0.8108, 0.6145], ["O", 0.6027, 0.8863, 0.6931], ["O", 0.9841, 0.7117, 0.7108], ["Dy", 0.4126, 0.2347, 0.6706], ["O", 0.4605, 0.7555, 0.5721], ["O", 0.955, 0.9656, 0.6861], ["Zr", 0.8132, 0.4608, 0.7681], ["O", 0.6353, 0.2705, 0.8966], ["Dy", 0.8161, 0.7212, 0.7443], ["Dy", 0.4329, 0.0327, 0.9256], ["Dy", 0.3354, 0.3037, 0.5697], ["O", 0.1825, 0.7921, 0.7483], ["Zr", 0.3549, 0.8768, 0.5631], ["O", 0.7731, 0.2289, 0.5896], ["O", 0.5442, 0.2149, 0.7193], ["O", 0.3159, 0.3974, 0.6754], ["O", 0.4621, 0.4075, 0.7543], ["O", 0.4477, 0.985, 0.5361], ["O", 0.7462, 0.0258, 0.6619], ["Dy", 0.7052, 0.3774, 0.941], ["O", 0.2482, 0.7524, 0.575], ["N", 0.6578, 0.7287, 0.5305], ["O", 0.1499, 0.0017, 0.7252], ["O", 0.2958, 0.304, 0.8894], ["O", 0.6281, 0.1151, 0.8218], ["N", 0.5774, 0.5891, 0.6354], ["O", 0.3912, 0.4429, 0.5983], ["Dy", 0.7253, 0.5653, 0.6654], ["O", 0.8817, 0.3139, 0.7834], ["O", 0.5797, 0.008, 0.8928], ["Zr", 0.3152, 0.4325, 0.7362], ["O", 0.4337, 0.7085, 0.8612], ["O", 0.4047, 0.1941, 0.9507], ["O", 0.1405, 0.1607, 0.7873], ["Dy", 0.3736, 0.807, 0.82], ["O", 0.5334, 0.5278, 0.8154], ["O", 0.5725, 0.2132, 0.5628], ["Dy", 0.6316, 0.3076, 0.6134], ["O", 0.8591, 0.6029, 0.7841], ["O", 0.7728, 0.7304, 0.6823], ["O", 0.9253, 0.4611, 0.8836], ["O", 0.198, 0.1204, 0.8736], ["O", 0.1332, 0.6364, 0.5018], ["O", 0.3568, 0.3691, 0.5081], ["O", 0.1942, 0.2947, 0.6031], ["O", 0.3758, 0.1788, 0.6078], ["O", 0.4312, 0.7519, 0.7613], ["Dy", 0.9485, 0.4972, 0.9431], ["O", 0.1507, 0.4378, 0.7415], ["Zr", 0.8427, 0.0869, 0.7045], ["O", 0.839, 0.0524, 0.5451], ["O", 0.7776, 0.2433, 0.7156], ["O", 0.2505, 0.9644, 0.5909], ["O", 0.4705, 0.3207, 0.8331], ["N", 0.4098, 0.5689, 0.7069], ["Zr", 0.7319, 0.8606, 0.6571], ["Zr", 0.8348, 0.3694, 0.5582], ["Dy", 0.5419, 0.5655, 0.7529], ["Dy", 0.5897, 0.063, 0.6949], ["Dy", 0.6452, 0.3656, 0.8393], ["O", 0.1129, 0.9638, 0.8215], ["Zr", 0.4973, 0.0479, 0.833], ["O", 0.5485, 0.3702, 0.9581], ["O", 0.9191, 0.0575, 0.807], ["O", 0.0161, 0.5017, 0.6607], ["N", 0.4232, 0.8776, 0.9635], ["Dy", 0.2048, 0.9364, 0.8834], ["O", 0.3749, 0.9157, 0.8761], ["N", 0.6958, 0.4883, 0.7287], ["Zr", 0.3188, 0.6881, 0.7258], ["O", 0.0473, 0.3727, 0.8166], ["O", 0.3645, 0.6331, 0.6275], ["O", 0.4626, 0.4757, 0.8868], ["O", 0.6139, 0.6097, 0.9887], ["O", 0.0385, 0.7188, 0.6003], ["Dy", 0.5739, 0.6144, 0.8672], ["O", 0.9022, 0.3223, 0.9602], ["Dy", 0.0471, 0.1087, 0.8512], ["O", 0.9338, 0.4857, 0.537], ["Dy", 0.4876, 0.7566, 0.6372], ["Dy", 0.064, 0.118, 0.6759], ["O", 0.0923, 0.203, 0.9649], ["O", 0.2173, 0.7837, 0.8448], ["O", 0.0297, 0.0644, 0.6125], ["O", 0.6423, 0.1176, 0.4876], ["O", 0.6578, 0.0228, 0.5729], ["Dy", 0.6456, 0.8512, 0.8905], ["O", 0.1742, 0.5436, 0.6028], ["O", 0.7771, 0.9482, 0.8601], ["O", 0.3384, 0.2587, 0.7317], ["Dy", 0.7091, 0.1192, 0.881], ["Dy", 0.8516, 0.0831, 0.6102], ["O", 0.3627, 0.4276, 0.9755], ["Dy", 0.1043, 0.7562, 0.5453], ["O", 0.5191, 0.9013, 0.8126], ["O", 0.3124, 0.5598, 0.7764], ["Zr", 0.3906, 0.7701, 0.9172], ["Dy", 0.46, 0.2993, 0.9024], ["N", 0.4056, 0.1225, 0.7919], ["O", 0.9737, 0.1364, 0.736], ["O", 0.7368, 0.3864, 0.659], ["Zr", 0.703, 0.1491, 0.5414], ["O", 0.7871, 0.4564, 0.829], ["Dy", 0.8855, 0.6174, 0.8554], ["Dy", 0.1644, 0.4045, 0.6466], ["O", 0.1888, 0.6165, 0.6949], ["O", 0.9241, 0.3811, 0.6054], ["Dy", 0.9472, 0.1659, 0.9364]]}, "definitions": "The barrier for holes is the channel's valence edge less the insulator's, and that for electrons is the insulator's conduction edge less the channel's. By our own rule, the glass's valence edge passes over one filled level for every 20 anions, which in oxides usually puts it 0.2 to 0.7 eV under the highest, and with nitrogen can put it further. Its conduction edge passes over up to as many empty levels that are spread over fewer than ten atoms.", "notes_on_the_results": {"caveats": ["The channel has next to no gap in this calculation, and any that the real one has would lower the barrier for electrons."]}, "run_times": ["r²SCAN and HSE06 on the channel's crystal in our DFT code (8 atoms): 59 s on 16 vCPUs (AMD EPYC).", "melt, quench and vibrations of the glass with PET-MAD, 6 runs (103 atoms): 1,175 to 1,328 s each on 4 vCPUs (Intel Xeon).", "r²SCAN relaxation of the glass in our DFT code, 6 runs (103 atoms): 231 to 883 s each on 16 vCPUs (AMD EPYC, Intel Xeon).", "levels of the glass in our DFT code, once with HSE06 and twice with dielectric-dependent PBE0, 6 runs (103 atoms): 333 to 841 s each on 16 vCPUs (AMD EPYC, Intel Xeon).", "melt and quench of the insulator on the channel with PET-MAD, 10 runs (272 atoms): 705 to 1,383 s each on 16 vCPUs (AMD EPYC, Intel Xeon).", "r²SCAN relaxation of the stack in our DFT code, 10 runs (272 atoms): 564 to 2,180 s each on 16 vCPUs (Intel Xeon)."]}